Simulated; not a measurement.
{"formula": "La2Ni3Ga6", "space_group": "P-62m", "property": "optical response and colour of a metal", "method": {"name": "r²SCAN", "program": "dft", "known_error": "In our tests on 21 metals, its reflectance near 633 nm missed the measured one by 4 percentage points in the median, but by 19 to 28 in copper, TiN and AuAl₂, and in an earlier test by 38 in VN."}, "notes": ["The spectrum is that of independent particles, without local fields or spin–orbit coupling. The free electrons' damping isn't calculated, but taken as 0.1 eV. The transitions between bands are smeared by 0.1 eV, and their lifetimes, which would smooth peaks and dips, are left out.", "A reflectance is a flat surface's at normal incidence, and the colour is that of its mirror reflection in daylight. They and ε are means over polarisations. The film is free-standing and has that mean ε, and the sunlight is AM1.5G. The sphere is far smaller than the wavelength, and a value for a range is a mean over photon energy. The dip is the lowest clear local minimum from 390 to 750 nm, and its place is only rough.", "r²SCAN misplaces the f levels of La, so the transitions from or to them are unreliable.", "The lowest plasmon is taken as the first energy at which ε₁ rises through zero with an ε₂ under 2, or under 5 if that zero is sharp. The strongest peak of energy loss can lie far higher. Over 8 eV ε₁ often grazes zero, so the plasmon can be many eV wide, and another zero could have counted. Its energy hasn't been tested against measurement."], "values": {"unscreened_plasma_energy_of_free_electrons_eV": 3.45, "least_unscreened_plasma_energy_over_polarisations_eV": 2.89, "polarisation_of_plasmon_and_onset": "along c", "lowest_plasmon_eV": 13.48, "interband_onset_eV": null, "reflectance_percent": {"450 nm": 48, "550 nm": 43, "633 nm": 56, "650 nm": 59}, "permittivity_at_633_nm": {"ε1": -5.4, "ε2": 11}, "dip_in_reflectance": {"wavelength_nm": 560, "reflectance_percent": 43}, "interband_ε2": {"0.5 eV": 115, "0.75 eV": 82, "1 eV": 42, "1.25 eV": 27, "1.5 eV": 19, "2 eV": 10, "3 eV": 14, "5 eV": 9.0}, "plasmonic_quality_−ε1/ε2_at_633_nm": 0.49, "colour_CIELAB": {"L*": 73, "a*": 6, "b*": -3, "C*": 7}, "sunlight_absorbed_by_an_opaque_piece_percent": 38, "daylight_through_a_10_nm_film_percent": 35, "width_of_hyperbolic_range_eV": 0.0, "absorption_of_a_small_sphere_in_water_um2_per_um3": {"400 to 700 nm": 18, "700 to 1350 nm": 5.3}, "mean_interband_ε2_from_800_to_2500_nm": 52}, "structure": {"cell": {"a": 7.522, "c": 4.105}, "sites": [["La", "2c", "1/3", "2/3", 0], ["Ni", "3g", 0.3621, 0, 0.5], ["Ga", "3f", 0.1972, 0, 0], ["Ga", "3g", 0.6937, 0, 0.5]], "relaxed_in": "r²SCAN", "starting_structure": "a calculated one from the Alexandria database"}, "ground_state": {"method": "r²SCAN", "program": "dft", "energy_above_hull_meV_per_atom": 119, "magnetic_order": "none"}, "notes_on_the_results": {"notes": ["The free electrons' plasma energy is 3.45 eV (2.9 across c and 4.4 along c). The plasmon is given for light polarised along c, where the crystal conducts best. That polarisation's ε₁ first rises through zero at 2.19 eV, but with an ε₂ of 10 that is too damped to count as a plasmon. The lowest zero that is sharp, or has little loss, is the plasmon at 13.48 eV.", "Up to 8 eV, the mean ε₂ of the transitions between bands has a local peak of 16 at 2.5 eV. For light polarised along c, the ε₂ of the transitions between bands is already over 1 at 0.3 eV, the lowest energy that is looked at, so no onset is given. A clear window, in which it stays under 1 just above the plasmon, is looked for only where the plasmon lies under 5 eV.", "At 633 nm, by axis, ε is −3.5 + 11i across c and −9.1 + 11i along c. Depending on the polarisation, it reflects 52% across c and 65% along c, a contrast of 14 points by the unrounded values.", "Between 0.5 and 5 eV, a small sphere of it in water absorbs with its most prominent peak at 2.07 eV, where its cross-section for each volume is 21 μm² per μm³ and ε is −4.6 + 9.1i for the polarisation that absorbs most. By 5 eV that cross-section has risen further, to 61. The sphere's plasmon needs ε₁ near −3.5 and a small ε₂.", "From 2.44 eV to 3.02 eV, ε₁ is negative for one polarisation and positive for another, and that is the widest of several such stretches. But to count as hyperbolic it has to be larger in size than ε₂ in both, and no such range is 0.05 eV wide. Within that stretch it comes nearest at 2.68 eV, where ε is 2.5 + 14i across c and −4.9 + 13i along c."]}, "run_times": {"this_property": ["r²SCAN single point with independent-particle optics (11 atoms, 396 k-points, 178 bands, k·p interpolation between the k-points): 2.3 min on 4 vCPUs (AMD EPYC)."]}}